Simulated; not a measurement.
{"formula": "Ba3Sr3As4P2", "space_group": "P-62m", "property": "large polarons", "method": {"name": "r²SCAN+rVV10, by Fröhlich's model and Feynman's solution of it, from the band masses, the Born charges and the vibrations at Γ, with the response to a field in r²SCAN", "program": "dft", "known_error": "In our tests on six simple semiconductors and halides, the electrons' coupling lay within 20% of the value that follows from measurements in five (listed by Devreese, arXiv:cond-mat/0004497) and was half of it in CuCl (whose measured phonon we took from memory), and holes, edges of d or f bands and compounds of Pb, Bi or Po weren't tested."}, "notes": ["Spin–orbit coupling is left out. Where an edge is made of the levels of As, other than s levels, it can change that carrier's mass severalfold, and the other values change with the mass.", "Masses are in electron masses, at the polar phonons' energy from each band edge, and α is the Fröhlich coupling. The model leaves out short-range forces, which can trap a carrier whatever its α."], "caution": "Some of these results are doubtful; see the notes after them.", "values": {"electron_frohlich_coupling": 0.749, "electron_polaron_binding_meV": 18, "electron_polaron_mass_m_e": 0.25, "hole_frohlich_coupling": 1.22, "hole_polaron_binding_meV": 29, "hole_polaron_mass_m_e": 1.0, "mean_longitudinal_polar_phonon_meV": 23}, "structure": {"cell": {"a": 8.448, "c": 6.269}, "sites": [["Ba", "3f", 0.3005, 0, 0], ["Sr", "3g", 0.6506, 0, 0.5], ["As", "4h", "1/3", "2/3", 0.2084], ["P", "2e", 0, 0, 0.3221]], "relaxed_in": "r²SCAN+rVV10", "starting_structure": "a calculated one from the Open Quantum Materials Database"}, "ground_state": {"method": "r²SCAN+rVV10", "program": "dft", "energy_above_hull_meV_per_atom": 39, "magnetic_order": "none"}, "notes_on_the_results": {"notes": ["ε∞ is 7.47 and ε₀ is 12.5, and 1/ε∞ − 1/ε₀, as a mean over directions, is 0.0543. The longitudinal polar modes that screen most lie between 14 and 28 meV.", "Electrons, at A: the conductivity mass is 0.21, and α uses ⟨√m⟩² = 0.30. Summed over the polar modes, α is 0.75, and with a mean phonon of 23 meV the length √(ħ/2mω) is 23.2 Å. The polaron is bound by 17.7 meV, and its mass is 0.25. With the band's anisotropy, the coupling is taken to add to the polaron's mass as α = 1.05 would in a round band. By direction and band, the masses run from about 0.084 to 0.81 or more, so one mass stands for them only roughly.", "Holes, at Γ: the conductivity mass is 0.78, and α uses ⟨√m⟩² = 0.82, over 2 bands. Summed over the polar modes, α is 1.22, and with a mean phonon of 23 meV the length √(ħ/2mω) is 14.2 Å. The polaron is bound by 28.7 meV, and its mass is 1.0. By direction and band, the masses run from about 0.45 to 1.6 or more, so one mass stands for them only roughly.", "With so narrow a calculated gap, ε∞ and a light band's mass can be far off, and the polarons' values with them.", "The remaining notes are on the crystal's structure and ground state.", "In r²SCAN+rVV10, a gap as narrow as this crystal's is often half the real one, or less."]}, "run_times": {"this_property": ["r²SCAN+rVV10 finite-difference Γ-point phonons with their ground state (12 atoms, 150 k-points): 2.5 min on 16 vCPUs (Intel Xeon).", "r²SCAN DFPT permittivity and Born charges with their ground state (12 atoms, 150 k-points, further k-points of its own for the field's response): 70 s on 16 vCPUs (Intel Xeon).", "r²SCAN+rVV10 single point with band energies, 2 runs (12 atoms, 80 k-points, bands at 42 k-points): 18 to 20 s each on 16 vCPUs (Intel Xeon).", "Together these used 68 vCPU-minutes."]}}